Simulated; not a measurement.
{"reaction": "[Ge(OiPr)2]2 → 2 Ge(OiPr)2", "what": "Splitting the dimer of diisopropoxogermanium, in the gas", "ligands": {"OiPr": "isopropoxo"}, "about": "Each species is calculated as one uncharged molecule in vacuum, in its lowest form found, whatever its form in a real solid, liquid or vapour. Molecules are chosen to fill series, and some have never been made.", "series": ["Splitting the dimer of M(OiPr)2, in the gas", "Splitting the dimer of GeZ2, in the gas"], "method": {"program": "The DFT code, in Gaussian basis sets, with all electrons and scalar relativity (X2C).", "structures": "Shapes, conformers and spins were searched with the learned potential OrbMol-v2. The lowest few of each spin were then relaxed in PBE0-D3(BJ), which also gave the harmonic vibrations. That used x2c-TZVPPall on C and H, and the energies' basis on other atoms.", "energies": "Single points on those structures, each with a search for lower electronic states, in x2c-TZVPPall (quadruple zeta from K on) with added diffuse functions, and with no counterpoise correction. Open shells are unrestricted, and so is a singlet where that lowers it. Each species has the spin that is lowest in ωB97M-V, which is the main method. ωB97M(2) is a double hybrid.", "thermal_terms": "An ideal gas at 1 bar, of rigid rotors with PBE0-D3(BJ)'s unscaled harmonic vibrations. The entropy of modes under about 100 cm⁻¹ is damped by Grimme's formula. Only one conformer counts, so entropies and free energies of floppy molecules are rough. All the methods share these terms, and the spin–orbit shift.", "charges_and_bond_orders": "Intrinsic charges and spin populations come from the DFT code's own form of intrinsic atomic orbitals, and bond orders are Wiberg–Mayer indices in similar orbitals.", "spin_orbit_coupling": "Only degenerate radicals' first-order lowering is counted, from their PBE0 orbitals, or for a free atom from the DFT code's built-in PBE atom."}, "check_against_measurements": "This reaction counts as unchecked, as the check had too few cases like it. On 20 measured enthalpies of splitting dimers (halides of Li, Na, K, Al, Ga, In, Sn and Fe, and Al2Me6), ωB97M-V is off by a mean of 5 kJ/mol (3.1%), and passes the marks that were set beforehand.", "check_of_the_search": "Of 139 random reactions that were searched again, with 2.5 times the effort and other random starts, 0 of 263 species and 2 of 32 saddles came out over 4 kJ/mol lower. The largest fall in a barrier was 41 kJ/mol (13%). The reaction enthalpies moved by a mean of 0.1 kJ/mol (0.04%). That leaves out 1 whose repeat hadn't ended.", "products_less_reactants": {"enthalpy_at_298_K_kJ_per_mol": {"ωB97M-V": 109.9, "PBE0-D3(BJ)": 102.3, "r²SCAN-D4": 100.6, "ωB97M(2)": 101.7}, "agreement": "The 4 values agree on its sign. They span 9 kJ/mol, or 8% of ωB97M-V's.", "its_parts_kJ_per_mol": {"ωB97M-V electronic energy": 114.6, "spin–orbit shift": 0.0, "PBE0-D3(BJ) zero-point energy": -4.8, "heating to 298 K": 0.0}, "PBE0-D3(BJ)_entropy_at_298_K_J_per_mol_K": 229, "ωB97M-V_Gibbs_energy_at_1_bar_kJ_per_mol": {"298 K": 42, "500 K": -5, "700 K": -50}, "D3(BJ)_dispersion's_part_of_PBE0's_value_kJ_per_mol": 42.6}, "ceilings_on_the_rate": {"method": "A rough ceiling, as no path was searched: the equilibrium constant, times the rate at which the two products would rejoin if every collision of hard spheres 5 Å across did so, and at most kT/h. A barrier to rejoining, a change of spin or the need to line up makes the real rate lower, perhaps by powers of ten. It's the forward rate alone, in the high-pressure limit, so a small molecule at a reactor's pressure can be far slower, and a surface far faster. The rates aren't checked against measurements, and an error of 10 kJ/mol changes one 8-fold at 300 °C. The methods share their entropies, whose error can be tenfold too, and isn't in the spread.", "200 °C": {"log10_of_the_rate_per_s": {"ωB97M-V": 9.2, "PBE0-D3(BJ)": 10.0, "r²SCAN-D4": 10.2, "ωB97M(2)": 10.1}, "spread_across_methods_in_powers_of_ten": 1.0, "in_ωB97M-V": {"set_by": "the products' parting", "ΔH_kJ_per_mol": 107, "log10_of_the_prefactor_of_exp(−ΔH/RT)_per_s": 21.0}}, "300 °C": {"log10_of_the_rate_per_s": {"ωB97M-V": 11.2, "PBE0-D3(BJ)": 11.9, "r²SCAN-D4": 12.1, "ωB97M(2)": 12.0}, "spread_across_methods_in_powers_of_ten": 0.9, "in_ωB97M-V": {"set_by": "the products' parting", "ΔH_kJ_per_mol": 105, "log10_of_the_prefactor_of_exp(−ΔH/RT)_per_s": 20.8}}, "400 °C": {"log10_of_the_rate_per_s": {"ωB97M-V": 12.7, "PBE0-D3(BJ)": 13.1, "r²SCAN-D4": 13.1, "ωB97M(2)": 13.1}, "spread_across_methods_in_powers_of_ten": 0.5, "at the cap that kT/h sets": ["PBE0-D3(BJ)", "r²SCAN-D4", "ωB97M(2)"], "in_ωB97M-V": {"set_by": "the products' parting", "ΔH_kJ_per_mol": 104, "log10_of_the_prefactor_of_exp(−ΔH/RT)_per_s": 20.7}}}, "species": [{"species": "[Ge(OiPr)2]2", "name": "diisopropoxogermanium dimer", "formula": "C12H28Ge2O4", "spin": "singlet", "starts_relaxed": {"by the learned potential": 80, "by DFT, until clearly higher": 3}, "in_PBE0-D3(BJ)": {"bonds_to_the_centre": [{"ligand": "OiPr", "count": 2, "distances_Å": {"Ge–O": 1.795}, "bond_order": 0.87, "relaxed_force_constant_N_per_m": 303, "ligand's_intrinsic_charge_e": -0.44}, {"ligand": "OiPr", "count": 2, "binds": "bridging", "distances_Å": {"Ge–O": [1.998, 2.007]}, "sum_of_those_bonds'_orders": 1.02, "ligand's_intrinsic_charge_e": -0.33}], "angles_degrees": {"O–Ge–O": [75, 98]}, "distance_between_the_centres_Å": 3.175, "bond_order_between_the_centres": 0.04, "centre's_charge_e": {"intrinsic": 0.77, "Bader": 1.33}, "dipole_moment_D": 0.0, "highest_filled_level_eV": -6.4, "orbital_gap_eV": 5.84, "zero_point_energy_kJ_per_mol": 1035.2, "entropy_at_298_K_J_per_mol_K": 699, "strongest_harmonic_infrared_bands_[cm⁻¹,km/mol]": [[581, 259], [975, 174], [1013, 241], [1157, 257], [3127, 181]], "atoms_Å": "Ge 0.000 0.000 0.000; C 3.308 1.551 1.621; C 1.806 1.413 1.778; C 1.398 1.351 3.237; O 1.391 0.240 1.108; H 3.587 1.580 0.567; H 3.669 2.464 2.101; H 3.809 0.696 2.079; H 1.323 2.293 1.328; H 0.313 1.307 3.326; H 1.823 0.461 3.705; H 1.752 2.232 3.777; C -2.165 -0.323 2.507; C -2.492 0.758 1.498; C -3.237 1.912 2.135; O -1.286 1.238 0.898; H -1.562 0.078 3.323; H -1.615 -1.146 2.047; H -3.086 -0.732 2.926; H -3.119 0.326 0.709; H -2.617 2.389 2.898; H -3.522 2.660 1.393; H -4.150 1.550 2.612; Ge -1.126 2.967 -0.108; C -4.430 1.415 -1.735; C -2.927 1.552 -1.888; C -2.517 1.612 -3.346; O -2.514 2.726 -1.219; H -4.712 1.386 -0.681; H -4.791 0.502 -2.214; H -4.930 2.270 -2.194; H -2.446 0.672 -1.436; H -1.432 1.655 -3.433; H -2.940 2.502 -3.817; H -2.871 0.731 -3.886; C 1.041 3.296 -2.610; C 1.367 2.208 -1.608; C 2.103 1.054 -2.255; O 0.161 1.730 -1.005; H 0.432 2.903 -3.424; H 0.498 4.120 -2.143; H 1.963 3.702 -3.031; H 1.999 2.633 -0.819; H 1.478 0.584 -3.017; H 2.388 0.301 -1.518; H 3.016 1.414 -2.732"}}, {"species": "Ge(OiPr)2", "name": "diisopropoxogermanium", "formula": "C6H14GeO2", "spin": "singlet", "spins_tried": ["singlet", "triplet"], "starts_relaxed": {"by the learned potential": 38, "by DFT, until clearly higher": 4}, "in_PBE0-D3(BJ)": {"bonds_to_the_centre": [{"ligand": "OiPr", "count": 1, "distances_Å": {"Ge–O": 1.793}, "bond_order": 0.9, "relaxed_force_constant_N_per_m": 332, "ligand's_intrinsic_charge_e": -0.42}, {"ligand": "OiPr", "count": 1, "distances_Å": {"Ge–O": 1.768}, "bond_order": 0.97, "relaxed_force_constant_N_per_m": 367, "ligand's_intrinsic_charge_e": -0.39}], "angles_degrees": {"O–Ge–O": [98]}, "centre's_charge_e": {"intrinsic": 0.81, "Bader": 1.26}, "dipole_moment_D": 1.49, "highest_filled_level_eV": -7.36, "orbital_gap_eV": 5.89, "zero_point_energy_kJ_per_mol": 515.2, "entropy_at_298_K_J_per_mol_K": 464, "strongest_harmonic_infrared_bands_[cm⁻¹,km/mol]": [[653, 111], [1002, 228], [1147, 157], [1159, 90], [3132, 135]], "atoms_Å": "Ge 0.000 0.000 0.000; C -0.065 -3.790 0.473; C -0.646 -2.696 -0.400; C -1.967 -3.100 -1.021; O -0.844 -1.534 0.387; H 0.889 -3.476 0.900; H -0.749 -4.014 1.294; H 0.098 -4.703 -0.103; H 0.069 -2.481 -1.211; H -2.700 -3.305 -0.237; H -2.358 -2.300 -1.652; H -1.853 -3.998 -1.633; C -1.304 1.417 3.560; C -1.567 0.568 2.336; C -2.990 0.708 1.833; O -0.656 0.977 1.320; H -0.271 1.305 3.892; H -1.478 2.471 3.334; H -1.964 1.125 4.380; H -1.384 -0.485 2.575; H -3.152 0.064 0.967; H -3.702 0.422 2.609; H -3.187 1.743 1.545"}}], "notes_on_the_results": {"remarks": ["The dimer is bridged by 2 OiPr."]}, "run_times": ["search over shapes, conformers and spins, with the learned potential OrbMol-v2, 2 runs (23 to 46 atoms): 121 to 1,178 s each on 4 vCPUs (AMD EPYC).", "PBE0-D3(BJ) relaxations and vibrations, in the DFT code (46 atoms): 676 s on 32 vCPUs (AMD EPYC).", "single points in four functionals, with PBE0's charges and bond orders, in the DFT code (46 atoms): 221 s on 32 vCPUs (AMD EPYC).", "PBE0-D3(BJ) relaxations and vibrations, in the DFT code (23 atoms): 241 s on 8 vCPUs (AMD EPYC).", "single points in four functionals, with PBE0's charges and bond orders, in the DFT code (23 atoms): 144 s on 8 vCPUs (AMD EPYC)."]}